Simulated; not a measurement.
{"formula": "CsBiHgBr6", "space_group": "P312", "property": "refractive index and optical absorption", "method": {"name": "r²SCAN with spin–orbit coupling, by independent particles, with the shift that would give HSE06's gap without the coupling, and without excitons, local fields or phonons", "program": "dft", "known_error": "In our tests it missed 15 measured gaps of compounds of Tl, Pb or Bi by 0.4 eV on average, mostly too low, and eight refractive indices were 4% too high."}, "notes": ["Each transition is smeared by 0.1 eV, which limits how well an onset is placed.", "The remaining notes are on the crystal's structure and ground state.", "With spin–orbit coupling a gap in r²SCAN+rVV10 is usually too narrow, so it needn't be nearer the real one than the gap without."], "caution": "The crystal's structure or ground state is in some doubt; see the notes after the results.", "values": {"refractive_index_at_long_wavelengths": 1.98, "electronic_permittivity": 3.91, "refractive_index_at_589_nm": 2.08, "refractive_index_at_589_nm_by_polarisation": {"across c": 2.1, "along c": 2.06}, "birefringence_at_long_wavelengths": 0.024, "birefringence_at_589_nm": 0.038, "abbe_number": 11, "onset_of_direct_absorption_at_1_per_μm_eV": 3.45, "onset_above_band_gap_eV": 0.13, "onset_of_direct_absorption_at_10_per_μm_eV": 3.54, "direct_absorption_at_589_nm_per_μm": 0, "efficiency_of_an_ideal_solar_cell_0.5_μm_thick_by_direct_absorption_percent": 1.4}, "structure": {"cell": {"a": 7.339, "c": 7.806}, "sites": [["Cs", "1a", 0, 0, 0], ["Bi", "1d", "1/3", "2/3", 0.5], ["Hg", "1f", "2/3", "1/3", 0.5], ["Br", "6l", 0.3795, 0.0054, 0.7138]], "relaxed_in": "r²SCAN+rVV10", "starting_structure": "a calculated one from the Alexandria database"}, "ground_state": {"method": "r²SCAN+rVV10", "program": "dft", "energy_above_hull_meV_per_atom": 58, "magnetic_order": "none"}, "notes_on_the_results": {"notes": ["Every transition is moved up by 0.71 eV, which without the coupling would make the least direct gap 3.64 eV, as in HSE06. The coupling narrows r²SCAN's least direct gap by 0.19 eV, to 2.74 eV, which the shift makes 3.45 eV. It narrows r²SCAN's band gap by 0.16 eV, and the same change turns the 3.48 eV in HSE06 into 3.32 eV.", "All polarisations reach 1 per μm together, at 3.45 eV.", "Up to 10 eV, the mean ε₂, smoothed by 0.1 eV, has 5 peaks, of which the lowest in energy and the most prominent are 3.7 at 3.8 eV, 4.2 at 4.7 eV, 6.7 at 5.6 eV and 4.4 at 6.5 eV.", "Without the coupling, by the same functional and shift, absorption would reach 1 per μm at 3.88 eV, which is 0.40 eV above its band gap of 3.48 eV; the spread between polarisations would be 0.15 eV; the index at 589 nm would be 2.02; the Abbe number would be 16.3; a film's efficiency would be 0.2%.", "HSE06's own gap with the coupling is 3.18 eV, where this spectrum takes 3.32.", "The remaining notes are on the crystal's structure and ground state.", "Spin–orbit coupling narrows the gap in r²SCAN+rVV10 little, if at all. In our tests on such compounds of Pb, Bi or Po, that gap was typically 20 to 30% narrower than HSE06's, which may itself be too wide."]}, "run_times": {"this_property": ["r²SCAN single point, 2 runs (9 atoms): 10 s (3×3×3 k-mesh) and 17 s (5×5×5 k-mesh) on 4 vCPUs (Intel Xeon).", "r²SCAN single point with band energies, 3 runs (9 atoms, 3×3×3 k-mesh): from 13 s (bands at 7 k-points) to 22 s (bands at 34 k-points) on 4 vCPUs (Intel Xeon), summing to 55 s.", "HSE06 single point with band energies (9 atoms, 3×3×3 k-mesh, bands at 7 k-points): 41 s on 16 vCPUs (Intel Xeon).", "r²SCAN+SOC single point with band energies (9 atoms, 3×3×3 k-mesh, with a search for the band edges over many further k-points): 5 s on 16 vCPUs (AMD EPYC).", "r²SCAN+SOC single point with independent-particle optics (9 atoms, 4×4×4 k-mesh, 16×16×16 k-mesh for the optics, 208 bands): 6.0 min on 16 vCPUs (AMD EPYC).", "r²SCAN single point with independent-particle optics (9 atoms, 4×4×4 k-mesh, 16×16×16 k-mesh for the optics, 104 bands): 2.1 min on 16 vCPUs (Intel Xeon).", "r²SCAN single point with independent-particle optics (9 atoms, 4×4×4 k-mesh, 104 bands, k·p interpolation between the k-points): 50 s on 4 vCPUs (Intel Xeon).", "Together these used 2.5 vCPU-hours."]}}